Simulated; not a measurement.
{"title": "CH₃* → CH₃(g), at a surface In atom on InP(110)", "sort": "desorption of a radical", "process": "epitaxy on InP from the vapour, or its doping, pretreatment or contamination", "equation": "CH₃* → CH₃(g)", "surface": "InP(110): unreconstructed, and the face of cleavage rather than the usual one of growth. It is clean but for the reacting site. The site is two bonded surface atoms (In and P), of which the first bears CH₃ and the second nothing. The step takes place at the first of those two atoms. In the equation, * marks a group on the surface.", "series": [{"series": "desorption of a radical, as the face changes (reaction: CH₃* → CH₃(g); crystal: InP; cover of the other sites: none; other atom's group: nothing; at a surface In atom)", "what_changes": "the face", "here": "(110)"}, {"series": "desorption of a radical, as the crystal changes (reaction: CH₃* → CH₃(g); face: (110); cover of the other sites: none; other atom's group: nothing)", "what_changes": "the crystal", "here": "InP, at a surface In atom"}, {"series": "desorption of a radical, as the reaction changes (crystal: InP; face: (110); cover of the other sites: none; other atom's group: nothing; at a surface In atom)", "what_changes": "the reaction", "here": "CH₃* → CH₃(g)"}], "method": {"slab": "The slab has 5 atomic layers, and was built at the bulk's r²SCAN+rVV10 lattice constants. Its lowest layer is held, as is the underside's ending of H. The top's reconstruction and cover were chosen, and weren't tested against others. For this record DFT relaxed all but the 24 held atoms of the slab's 76 (In₃₀P₃₀CH₁₅), in a periodic cell of 12.49 by 11.77 Å at 90° (1.47 nm²) that is 25 Å high.", "dft": "Plane-wave PAW DFT in our DFT code, with a cutoff of 510 eV (around which the plane waves fade out), a 2×2 mesh of k-points shifted from Γ by 0.5 and 0.5 of a step, Gaussian smearing of 0.02 eV and a dipole correction. Each gas is one molecule in a box, at the same cutoff. Structures were converged on r²SCAN+rVV10's own forces, to 0.03 eV/Å unless a doubt says otherwise, by our optimiser, in which a learned potential only chooses the next point. Each energy is then a single point with a search for lower electronic states, magnetic ones included. The values in HSE06-D3(BJ), rev-vdW-DF2, RPBE and ωB97M-V are such single points on r²SCAN+rVV10's structures, and not those methods' own minima or saddles. RPBE has no dispersion term, so can put a state that dispersion binds, as it does a large adsorbed molecule, far too high.", "search": "Where a state's sites or forms were searched, that was done with the potential PET-MAD (PET-MAD-S 1.6, learned from r²SCAN without spin), with D3(BJ) added. DFT relaxed the lowest few, and its lowest is given, passing over any that were seen to have split or swapped atoms. A lower form may exist.", "warnings": "The optimiser's points go through the program's interface for dynamics, which can warn of a trajectory's energy whenever the search jumps to an unrelated structure. A real change of electronic state at a given structure shows against its single point, and is then listed as a doubt."}, "known_errors": ["Too few measurements were found to check this sort of step. Against the measured barrier to methyl's desorption from GaAs(001), whose face and coverage needn't be ours, r²SCAN+rVV10 was 0.37 eV too low (19% of its size). On the same structures the error was 0.26 eV (13%) in HSE06-D3(BJ), 0.36 eV (18%) in rev-vdW-DF2, 0.74 eV (38%) in RPBE.", "On our structures, mostly of non-metals, VASP's single points repeated 133 of r²SCAN+rVV10's barriers to 0.008 eV on average (1% of their mean size), and 159 reaction energies to 0.012 eV (1%). A finer k-mesh moved such values by under 0.01 eV on average (under 1%), and by 0.17 eV at most.", "Energies are electronic ones, extrapolated to no smearing, with no zero-point, thermal or entropy terms and no spin–orbit coupling. They hold for this slab and coverage, and the slab's size wasn't varied for this case."], "values": [{"quantity": "desorption energy", "definition": "The energy that it takes to break the In–C bond and carry the radical to the gas, with the surface relaxed before and after. No path between the two was calculated.", "eV": {"r²SCAN+rVV10": 1.0, "HSE06-D3(BJ)": 1.09, "rev-vdW-DF2": 1.1, "RPBE": 0.73}, "agreement": "The slab's 3 methods with dispersion agree on the sign, and span 0.10 eV, or 10% of r²SCAN+rVV10's value. RPBE, without dispersion, has the same sign as r²SCAN+rVV10."}], "states": {"about": "All of these are r²SCAN+rVV10's, unless a key names another method. An atom's number is its place in the cell, and a bonded neighbour is any atom within about 1.3 times the sum of the covalent radii, which at a saddle can be a mere contact. Atoms' moments are Hirshfeld's. A slab's gap and edges are those of the whole thin slab at its k-points, surface states and underside included, so they aren't the material's own. Those points omit Γ, so they can overstate even the slab's gap, and serve only to compare states. Where a molecule has no bound empty level, its LUMO is a state of its box. The dipole is the whole cell's, and is positive where its positive end is on top.", "each": [{"state": "the surface before", "formula": "In₃₀P₃₀CH₁₅", "forms_relaxed_by_dft": 2, "bonded_neighbours_Å": {"In8": "C73 2.16, P4 2.54, P20 2.60, P5 2.67", "C73": "H74 1.09, H76 1.09, H75 1.09, In8 2.16"}, "bader_charges_e": {"In8": 1.04, "C73": -0.37}, "moments_muB": {"cell": 1.0, "P5": 0.71}, "gap_eV": {"r²SCAN+rVV10": 0.76, "HSE06-D3(BJ)": 1.21}, "band_edges_from_the_vacuum_eV": {"r²SCAN+rVV10": {"highest_filled": -5.54, "lowest_empty": -4.79}, "HSE06-D3(BJ)": {"highest_filled": -5.76, "lowest_empty": -4.55}}, "dipole_e_Å": 0.02, "positions_Å": "P4 2.05 4.12 16.01; P5 6.15 4.51 15.57; In8 3.89 5.86 15.95; P20 4.16 7.20 13.73; C73 4.15 7.07 17.73; H74 3.29 7.72 17.85; H75 4.24 6.41 18.59; H76 5.05 7.68 17.63"}, {"state": "the surface after", "formula": "In₃₀P₃₀H₁₂", "forms_relaxed_by_dft": 2, "bonded_neighbours_Å": {"In8": "P5 2.51, P4 2.51, P20 2.52"}, "bader_charges_e": {"In8": 0.87}, "gap_eV": {"r²SCAN+rVV10": 1.96, "HSE06-D3(BJ)": 2.37}, "band_edges_from_the_vacuum_eV": {"r²SCAN+rVV10": {"highest_filled": -5.62, "lowest_empty": -3.65}, "HSE06-D3(BJ)": {"highest_filled": -5.82, "lowest_empty": -3.45}}, "dipole_e_Å": -0.02, "positions_Å": "P4 2.08 4.15 15.97; P5 6.24 4.14 15.97; In8 4.16 5.39 15.32; P20 4.16 7.28 13.66"}, {"state": "CH₃ in the gas", "formula": "CH₃", "bonded_neighbours_Å": {"C1": "H4 1.08, H3 1.08, H2 1.08"}, "bader_charges_e": {"C1": -0.1}, "moments_muB": {"molecule": 1.0, "C1": 0.82}, "homo_lumo_gap_eV": {"r²SCAN+rVV10": 3.84, "HSE06-D3(BJ)": 4.4}}]}, "run_times": ["relaxations with the learned potential PET-MAD and D3(BJ), 2 runs (72 to 76 atoms): 19 to 22 s each on 8 vCPUs (AMD EPYC).", "r²SCAN+rVV10 relaxation in our DFT code, with the learned potential PET-MAD choosing the steps, 4 runs (72 to 76 atoms): 39 to 416 s each on 16 vCPUs (AMD EPYC).", "r²SCAN+rVV10 single point in our DFT code, with a search for lower electronic states, 4 runs (72 to 76 atoms): 83 to 118 s each on 16 vCPUs (AMD EPYC).", "rev-vdW-DF2 single point in our DFT code, with a search for lower electronic states, 2 runs (72 to 76 atoms): 44 to 73 s each on 16 vCPUs (AMD EPYC).", "RPBE single point in our DFT code, with a search for lower electronic states, 2 runs (72 to 76 atoms): 36 to 67 s each on 16 vCPUs (AMD EPYC).", "HSE06-D3(BJ) single point in our DFT code, with a search for lower electronic states (76 atoms): 18 s on one H200.", "HSE06-D3(BJ) single point in our DFT code, with a search for lower electronic states (72 atoms): 19 s on one H100.", "ωB97M-V single point in our DFT code, with a search for lower electronic states (72 atoms): 48 s on one H200.", "r²SCAN+rVV10 relaxation of a molecule in our DFT code, with the learned potential PET-MAD choosing the steps (4 atoms): 38 s on 8 vCPUs (AMD EPYC).", "r²SCAN+rVV10 single point of a molecule in our DFT code, with a search for lower electronic states (4 atoms): 19 s on 8 vCPUs (AMD EPYC).", "rev-vdW-DF2 single point of a molecule in our DFT code, with a search for lower electronic states (4 atoms): 12 s on 8 vCPUs (AMD EPYC).", "RPBE single point of a molecule in our DFT code, with a search for lower electronic states (4 atoms): 8 s on 8 vCPUs (AMD EPYC).", "HSE06-D3(BJ) single point of a molecule in our DFT code, with a search for lower electronic states (4 atoms): 12 s on 8 vCPUs (AMD EPYC).", "ωB97M-V single point of a molecule in our DFT code, with a search for lower electronic states (4 atoms): 27 s on 8 vCPUs (AMD EPYC)."]}